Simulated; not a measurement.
{"formula": "CsPbIBr2", "space_group": "P4/mbm", "property": "relaxed structure and formation energy", "method": {"name": "r²SCAN+rVV10", "program": "dft"}, "notes": ["A learned potential took the relaxation's first steps, and DFT finished it. No distortion of lower symmetry was looked for, except any that an order of spins or orbitals brings, so the crystal may be unstable against one.", "The values with spin–orbit coupling rest on a further run, with no atom moved. All the others leave it out. In our tests on four compounds of Pb, formation energies lay 0.12 eV per atom below measured enthalpies on average without the coupling, and 0.03 below with it.", "The hull is built from a list of measured and predicted phases of these elements, in the same method. Most of those were relaxed by a learned potential and then loosely by DFT, which in a few left the potential's cell as it was.", "Without spin–orbit coupling, which lowers free atoms of Tl, Pb, Bi and Po, the cohesive energy is too high.", "The formation energy is relative to bcc Cs, fcc Pb, solid I₂ and solid Br₂.", "Our list of phases has no other structure of this formula, so none was compared.", "Without spin–orbit coupling, the gap in r²SCAN+rVV10 of a compound of Pb, Bi or Po can be far wider than the real one, as it is in PbTe and Bi₂Te₃.", "With spin–orbit coupling a gap in r²SCAN+rVV10 is usually too narrow, so it needn't be nearer the real one than the gap without."], "values": {"formation_energy_eV_per_atom": -1.372, "energy_above_hull_meV_per_atom": 21, "cohesive_energy_eV_per_atom": 3.03, "band_gap_eV": 1.88, "gap_is_direct": true, "least_direct_gap_eV": 1.88, "density_g_per_cm3": 5.01, "volume_Å3_per_atom": 41.55, "magnetic_order": "none", "formation_energy_with_spin_orbit_eV_per_atom": -1.317, "band_gap_with_spin_orbit_eV": 1.01, "least_direct_gap_with_spin_orbit_eV": 1.01, "dimensions_of_bonding": 3, "is_polar": false, "nearest_neighbours_Å": {"Pb–Br": 2.98, "Pb–I": 3.18, "Cs–Br": 3.76}, "neighbours": {"Cs": "4 Br at 3.76 Å and 4 I at 4.04 Å [distorted CsBr₄I₄ cube]", "Pb": "4 Br at 2.98 Å and 2 I at 3.18 Å [PbBr₄I₂ octahedron]", "I": "2 Pb at 3.18 Å (180° apart) and 4 Cs at 4.04 Å", "Br": "2 Pb at 2.98 Å (147° apart) and 2 Cs at 3.76 Å"}, "lowest_mixture_of_other_formulas": [{"formula": "CsPbBr3", "space_group": "Pnma", "share_of_atoms": 0.667, "formation_energy_eV_per_atom": -1.491, "structure_is_from": "the Materials Project"}, {"formula": "CsPbI3", "space_group": "Pnma", "share_of_atoms": 0.333, "formation_energy_eV_per_atom": -1.196, "structure_is_from": "the Materials Project"}], "energy_above_that_mixture_meV_per_atom": 21}, "structure": {"cell": {"a": 8.078, "c": 6.367}, "sites": [["Cs", "2c", 0, 0.5, 0.5], ["Pb", "2a", 0, 0, 0], ["I", "2b", 0, 0, 0.5], ["Br", "4g", 0.175, 0.675, 0]], "relaxed_in": "r²SCAN+rVV10", "before_relaxation": {"source": "a calculated one, made by putting other elements into a structure from the Materials Project or the Crystallography Open Database and relaxing it with the learned potential PET-OMat", "space_group": "P4/mbm", "cell": {"a": 8.281, "c": 6.476}, "sites": [["Cs", "2c", 0, 0.5, 0.5], ["Pb", "2a", 0, 0, 0], ["I", "2b", 0, 0, 0.5], ["Br", "4g", 0.1812, 0.6812, 0]]}}, "notes_on_the_results": {"notes": ["Through its 2 I and 4 Br, Pb shares corners with 6 Pb (Pb–Br/I–Pb 147 to 180°). That count leaves out Cs.", "No moments survive from a start with parallel spins.", "The band gap is direct, at Z."], "on_the_method": {"known_error": "On compounds with a large volume per atom in our tests, it missed measured formation enthalpies by 0.06 eV per atom and volumes by 1.7% on average. Its competing phases and elements may have used any of our builds. Put on one zero, their energies agreed within 0.13 meV per atom in nine of ten, but about one magnetic run in fifty ended in another state."}}, "run_times": {"relaxation_and_ground_state": ["The learned potential PET-MAD, first guess at the structure, which DFT may not use (10 atoms): 10 s on 4 vCPUs (AMD EPYC).", "r²SCAN+rVV10 single point, 2 runs (10 atoms): 5 s (3×3×3 k-mesh) and 11 s (24 k-points, spin-polarised) on 4 vCPUs (AMD EPYC).", "r²SCAN+rVV10 relaxation (10 atoms, 24 k-points, 6 steps): 12 s on 4 vCPUs (AMD EPYC).", "r²SCAN+rVV10 relaxation (10 atoms, 96 k-points, 3 steps): 11 s on 16 vCPUs (AMD EPYC).", "r²SCAN+rVV10 single point with band energies (10 atoms, 24 k-points, bands at 59 k-points): 9 s on 16 vCPUs (AMD EPYC).", "r²SCAN+rVV10 single point with band energies (10 atoms, 24 k-points, bands at 15 k-points): 11 s on 4 vCPUs (AMD EPYC).", "r²SCAN+rVV10+SOC single point with band energies, 2 runs (10 atoms, 3×3×3 k-mesh): 7 s (bands at 9 k-points) and 10 s (with a search for the band edges over many further k-points) on 16 vCPUs (AMD EPYC).", "Together these used 13 vCPU-minutes."]}}